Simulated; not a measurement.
{"formula": "MgCrF5", "space_group": "P2_1/c", "property": "electric field gradients and quadrupole couplings", "method": {"name": "r²SCAN+U (U = 1 eV on Cr)", "program": "dft", "known_error": "In our tests on 74 crystals, none a known magnet or with a U, 83 quadrupole couplings lay typically 10% from the measured ones, but small ones can be far off, and in four salts with nearly degenerate d orbitals Fe's Mössbauer splittings were mostly 1.6 to 3 times too large."}, "notes": ["The gradients are for atoms at rest. Vzz is the tensor's principal value of largest size. A coupling is the size of eQVzz/h, for the isotope's tabulated quadrupole moment Q (Stone, IAEA, INDC(NDS)-0833, 2021). A site's number counts its element's sites in the structure's order.", "The gradients are those of the magnetic state, whose order, uneven filling of the orbitals or slight distortion can give a site a gradient or an asymmetry that the structure's symmetry forbids. Where it makes a site's atoms differ, the largest is given. An NQR line leaves out the hyperfine field of that order, which would split it.", "The remaining notes are on the crystal's structure and ground state.", "In our tests on five chlorides and bromides, the gap in r²SCAN with a U was up to 1.5 eV too narrow. We have tested no fluoride, whose gap may be several eV too narrow.", "r²SCAN+U can choose the wrong magnetic order, or give one to a crystal that really has none."], "caution": "Some of these results are doubtful; see the notes after them.", "values": {"sites": {"Mg": {"Vzz_1e21_V_per_m2": 2.12, "asymmetry": 0.95, "Vzz_axis": "towards a neighbouring F", "isotope": "25Mg", "quadrupole_coupling_size_MHz": 10.2, "highest_NQR_line_MHz": 2.72}, "Cr": {"Vzz_1e21_V_per_m2": 4.54, "asymmetry": 0.12, "isotope": "53Cr", "quadrupole_coupling_size_MHz": 16.4, "highest_NQR_line_MHz": 8.24}, "F1": {"Vzz_1e21_V_per_m2": 9.12, "asymmetry": 0.44}, "F2": {"Vzz_1e21_V_per_m2": 7.87, "asymmetry": 0.9}, "F3": {"Vzz_1e21_V_per_m2": 11.3, "asymmetry": 0.05}, "F4": {"Vzz_1e21_V_per_m2": 9.75, "asymmetry": 0.84}, "F5": {"Vzz_1e21_V_per_m2": 10.7, "asymmetry": 0.17}}}, "structure": {"cell": {"a": 5.025, "b": 9.589, "c": 7.275, "beta": 109.16}, "sites": [["Mg", "4e", 0.0214, 0.0099, 0.2287], ["Cr", "4e", 0.399, 0.2425, 0.6233], ["F", "4e", 0.0931, 0.1174, 0.5986], ["F", "4e", 0.1467, 0.1068, 0.0114], ["F", "4e", 0.2857, 0.6402, 0.3391], ["F", "4e", 0.3582, 0.1821, 0.3615], ["F", "4e", 0.3649, 0.593, 0.7719]], "relaxed_in": "r²SCAN+U (U = 1 eV on Cr)", "starting_structure": "a guess, made by putting other elements into a known structure and scaling its cell"}, "ground_state": {"method": "r²SCAN+U", "program": "dft", "energy_above_hull_meV_per_atom": 55, "magnetic_order": "ferromagnetic", "kind_of_order_is_decided_in_this_method": false}, "notes_on_the_results": {"notes": ["Where the asymmetry is near 1, Vzz's sign and axis say little.", "The remaining notes are on the crystal's structure and ground state.", "Another structure of this formula, one built by analogy with a form of BaCrF₅, in space group P2_12_12_1, lies 12 meV per atom below the crystal.", "The magnetic order is undecided, since the lowest states are too close to rank with confidence.", "The gap depends on the order: in r²SCAN+U and on the same k-points, another state, with opposed spins and no net moment, has a gap that is 0.10 eV wider."]}, "run_times": {"this_property": ["r²SCAN+U single point with electric field gradients (28 atoms, 120 k-points, spin-polarised): 45 s on 16 vCPUs (AMD EPYC)."]}}